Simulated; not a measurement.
{"formula": "ScPd6As", "space_group": "P4/mmm", "property": "orbital make-up of the electronic states", "method": {"name": "r²SCAN, with Löwdin's projections of the states", "program": "our DFT code", "known_error": "In our tests on 61 crystals, our DFT code and VASP agreed within 0.05 eV on a centre and 1 point on a share nine times in ten, but another choice of orbitals often changes a share by 10 to 60% of itself, and typically moves a centre by 0.1 eV, or by 0.3 for an early metal's d and 0.7 for a metal's p."}, "notes": ["Our DFT code projects the states on free atoms' orbitals, made orthogonal by Löwdin's method, and our own script averages over energy, so counts and shares are approximate.", "A shell's centre is the mean energy of the middle 80% of its filled states, over all its element's atoms, and its marks are the means around their 10% and 90% points. Its count includes its share of the bonds, so a formally empty shell has one too.", "Energies are from the Fermi level, and states are counted down to −12 eV, or −17 for Sc 3d, As 4s and As 4p. A shell may have gaps between its marks, so its centre is a mean and needn't be a level. Weight in a distant band can pull a mark far out, and the centre too.", "Densities of states are of both spins, and are converged to about 5%, except beside narrow peaks and in dips. Those at the Fermi level are averaged over about 0.1 eV, so beside a steep edge they take in its tail.", "The rest of the states lies in shells that aren't named, such as most elements' outer s, or in no orbital, as between the atoms. Most metals' empty p shells aren't projected on, so their neighbours' counts and shares take in part of that weight.", "The d shell of Sc is wide enough to take in part of the neighbours' states, so its weight in the filled states and at the Fermi level can be too high."], "structure": {"cell": {"a": 3.944, "c": 7.909}, "sites": [["Sc", "1a", 0, 0, 0], ["Pd", "1c", 0.5, 0.5, 0], ["Pd", "1d", 0.5, 0.5, 0.5], ["Pd", "4i", 0, 0.5, 0.2541], ["As", "1b", 0, 0, 0.5]], "relaxed_in": "r²SCAN", "starting_structure": "a calculated one from the Alexandria database"}, "values": {"filled_shells": {"Sc 3d": {"electrons_per_atom": 1.7, "centre_eV": -2.83, "lower_mark_eV": -4.8, "upper_mark_eV": -1.0}, "Pd 4d": {"electrons_per_atom": 9.3, "centre_eV": -2.93, "lower_mark_eV": -4.8, "upper_mark_eV": -1.1}, "As 4s": {"electrons_per_atom": 1.7, "centre_eV": -11.43, "lower_mark_eV": -12.8, "upper_mark_eV": -2.4}, "As 4p": {"electrons_per_atom": 3.3, "centre_eV": -4.95, "lower_mark_eV": -6.5, "upper_mark_eV": -1.2}}, "states_at_the_fermi_level_per_eV_per_atom": 0.3, "mean_states_per_eV_per_atom_in_ranges_from_the_fermi_level": {"−1.5 to 0 eV": 0.82, "−0.3 to 0 eV": 0.43, "0 to 0.3 eV": 0.41, "0 to 1.5 eV": 0.43}, "shares_at_the_fermi_level_percent": {"Pd 4d": 53, "As 4p": 21, "Sc 3d": 7, "As 4s": 1, "the rest": 18}, "states_at_the_fermi_level_per_eV_per_atom_of_its_element": {"Sc 3d": 0.17, "Pd 4d": 0.21, "As 4s": 0.018, "As 4p": 0.5}}, "ground_state": {"method": "r²SCAN", "program": "our DFT code", "energy_above_hull_meV_per_atom": 113, "magnetic_order": "none"}, "notes_on_the_results": {"notes": ["Within 1.5 eV of the Fermi level the density of states, per eV and atom and averaged over about 0.1 eV, is highest (1.54) at the lower end of that range. Within 1.5 eV of the Fermi level it is lowest (0.27) at the upper end of that range."]}, "run_times": {"this_property": ["Our DFT code, r²SCAN single point with density of states (8 atoms, 405 k-points, 2,601-point k-mesh for the density of states): 21 s on 16 vCPUs (Intel Xeon)."]}}